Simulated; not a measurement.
{"material": "monolayer h-BN on Pd(100)", "family": "monolayer boron nitride on conductors", "design": {"channel": "h-BN", "contact": "Pd", "face": "(100)"}, "system": "monolayer h-BN on Pd(100)", "channel": "h-BN", "contact": "Pd", "contact_structure": "fcc", "contact_face": "(100)", "method": "One unstrained sheet on a slab of the contact, relaxed in r²SCAN+rVV10 by our DFT code, with 0.1 eV of Gaussian smearing, from a structure that the learned potential PET-MAD had chosen and relaxed. The free sheet's HSE06 band edges, with spin–orbit shifts from r²SCAN in VASP, are placed by the electrostatic potential at the sheet's innermost atoms. The values are the cells' weighted mean.", "check_against_measurements": {"summary": "Against published spectra on nine clean conductors (graphite, and faces of Cu, Ni, Pt, Ir, Rh and Ru, such as those of Fernandez et al.), the hole barriers were all too low, by 0.49 eV on average. The change from one contact to another was 0.40 eV off (root mean square), against 0.93 for predicting no change, or 0.39 against 0.52 without Ni. Rh counts at the upper of its two bands, and Ru at an upper band that was read by eye from a figure of Brugger et al. (2008). With the value that they state, the change is 1.14 eV off, against 1.44. A tenth measured contact gave no result. The other properties, the metallic compounds and the layered conductors but graphite weren't compared. These figures are from single relaxations, with no second start close to the contact.", "properties": {"hole barrier": {"bar": "missed, with an error in a change of 1.14 eV if Ru counts at its source's own value, against a bar of 0.40 and 1.44 for predicting no change, though the least resolved change rests on the 0.40 eV that its upper band gives", "least_change_taken_as_resolved": "0.4 eV"}}}, "known_limit": "A grown sheet's large moiré, with its tightly and loosely bound regions, isn't represented. Free h-BN's calculated conduction edge lies at Γ and near the vacuum level, so it is probably a diffuse state outside the sheet, which a contact would move. It was shifted rigidly all the same. The barrier to the sheet's own band at K is about 0.5 eV higher.", "limits": "This is an ideal, clean and static contact to an undoped sheet, unlike a metal that is evaporated straight onto one. The free sheet's edges are moved rigidly, which leaves out the contact's screening of the gap and the mixing of their states. Barriers read from transistors can be far lower. Only pure Fe, Co and Ni have spin, and no charge density wave is looked for, though a contact's free top layer can relax into one. The sheet can shift one thin slab's work function by up to about 0.3 eV.", "definitions": "The electron barrier is the sheet's conduction edge less the Fermi level, and the hole barrier the Fermi level less its valence edge. The spacing is between the two facing planes of atoms. The work of separation parts the two without letting either relax.", "free_sheet": {"structure": "honeycomb", "lattice_A": [2.499, 2.499], "ionisation_energy_eV": 6.576, "electron_affinity_eV": 0.955}, "values": {"electron_barrier_eV": 2.829, "hole_barrier_eV": 2.792, "work_function_of_slab_underside_eV": 5.17, "vacuum_level_change_on_adding_sheet_eV": -1.143, "rigid_work_of_separation_J_per_m2": 0.626, "spacing_between_outer_planes_A": 2.745}, "cells": [{"contact_thickness": "5 planes", "contact_strains": [0.0202, -0.0184], "area_A2": 113.61, "weight": 0.5, "values": {"electron_barrier_eV": 2.804, "hole_barrier_eV": 2.817, "work_function_of_slab_underside_eV": 5.16, "vacuum_level_change_on_adding_sheet_eV": -1.146, "rigid_work_of_separation_J_per_m2": 0.632, "spacing_between_outer_planes_A": 2.725}, "largest_force_eV_per_A": 0.038, "structure_from_learned_potential": {"cell_A": [[-3.749, 10.823, 0.0], [-7.498, -8.658, 0.0], [0.0, 0.0, 24.591]], "symbols": ["B", "N", "B", "N", "B", "N", "B", "N", "B", "N", "B", "N", "B", "N", "B", "N", "B", "N", "B", "N", "B", "N", "B", "N", "B", "N", "B", "N", "B", "N", "B", "N", "B", "N", "B", "N", "B", "N", "B", "N", "B", "N", "Pd", "Pd", "Pd", "Pd", "Pd", "Pd", "Pd", "Pd", "Pd", "Pd", "Pd", "Pd", "Pd", "Pd", "Pd", "Pd", "Pd", "Pd", "Pd", "Pd", "Pd", "Pd", "Pd", "Pd", "Pd", "Pd", "Pd", "Pd", "Pd", "Pd", "Pd", "Pd", "Pd", "Pd", "Pd", "Pd", "Pd", "Pd", "Pd", "Pd", "Pd", "Pd", "Pd", "Pd", "Pd", "Pd", "Pd", "Pd", "Pd", "Pd", "Pd", "Pd", "Pd", "Pd", "Pd", "Pd", "Pd", "Pd", "Pd", "Pd", "Pd", "Pd", "Pd", "Pd", "Pd", "Pd", "Pd", "Pd", "Pd", "Pd", "Pd", "Pd", "Pd", "Pd", "Pd"], "positions_A": [[-15.217, -8.71, 17.417], [-15.208, -7.275, 17.551], [-16.462, -6.554, 17.553], [-16.462, -5.113, 17.549], [-17.708, -4.395, 17.393], [-17.711, -2.949, 17.327], [-18.955, -2.229, 17.222], [-18.967, -0.776, 17.234], [-13.964, -6.549, 17.483], [-13.959, -5.111, 17.587], [-15.213, -4.391, 17.538], [-15.213, -2.949, 17.501], [-16.453, -2.235, 17.301], [-16.457, -0.787, 17.204], [-17.712, -0.058, 17.152], [-17.717, 1.394, 17.24], [-12.713, -4.386, 17.537], [-12.71, -2.946, 17.591], [-13.964, -2.227, 17.494], [-13.964, -0.784, 17.446], [-15.198, -0.069, 17.23], [-15.206, 1.383, 17.179], [-16.466, 2.117, 17.182], [-16.463, 3.557, 17.344], [-11.463, -2.223, 17.553], [-11.461, -0.782, 17.577], [-12.713, -0.063, 17.455], [-12.714, 1.382, 17.425], [-13.948, 2.099, 17.239], [-13.96, 3.55, 17.221], [-15.218, 4.282, 17.287], [-15.211, 5.717, 17.448], [-8.971, -2.216, 17.389], [-8.96, -0.78, 17.518], [-10.213, -0.06, 17.554], [-10.213, 1.381, 17.568], [-11.462, 2.101, 17.435], [-11.464, 3.547, 17.406], [-12.701, 4.264, 17.258], [-12.714, 5.715, 17.247], [-13.97, 6.444, 17.361], [-13.96, 7.879, 17.498], [0.011, -0.024, 14.791], [-1.241, 3.603, 14.83], [-2.487, 1.139, 14.826], [-3.733, -1.33, 14.819], [-4.986, -3.794, 14.814], [-6.239, -6.244, 14.796], [-2.489, 7.227, 14.776], [-3.739, 4.774, 14.777], [-4.992, 2.324, 14.793], [-6.243, -0.133, 14.821], [-7.491, -2.596, 14.829], [-4.982, 8.36, 14.794], [-6.229, 5.918, 14.793], [-7.483, 3.475, 14.787], [-8.737, 1.026, 14.781], [-9.373, 2.814, 12.855], [-6.873, -4.401, 12.855], [-0.625, 1.804, 12.855], [-1.875, -0.649, 12.855], [-3.124, -3.102, 12.855], [-8.123, 5.267, 12.855], [-8.123, -0.794, 12.855], [-1.875, 5.411, 12.855], [-3.124, 2.958, 12.855], [-4.374, 0.505, 12.855], [-5.624, -1.948, 12.855], [-10.623, 0.361, 12.855], [-4.374, 6.566, 12.855], [-5.624, 4.113, 12.855], [-6.873, 1.66, 12.855], [-7.498, 3.463, 10.899], [-4.999, -3.752, 10.899], [-6.249, -6.205, 10.899], [0.0, 0.0, 10.899], [-4.999, 8.37, 10.899], [-6.249, 5.916, 10.899], [-6.249, -0.144, 10.899], [-7.498, -2.598, 10.899], [-1.25, 3.608, 10.899], [-2.499, 1.154, 10.899], [-3.749, -1.299, 10.899], [-8.748, 1.01, 10.899], [-2.499, 7.215, 10.899], [-3.749, 4.762, 10.899], [-4.999, 2.309, 10.899], [-5.624, 4.113, 8.938], [-3.124, -3.102, 8.938], [-8.123, 5.267, 8.938], [-9.373, 2.814, 8.938], [-3.124, 9.019, 8.938], [-4.374, 6.566, 8.938], [-4.374, 0.505, 8.938], [-5.624, -1.948, 8.938], [-6.873, -4.401, 8.938], [-0.625, 1.804, 8.938], [-1.875, -0.649, 8.938], [-6.873, 1.66, 8.938], [-8.123, -0.794, 8.938], [-1.875, 5.411, 8.938], [-3.124, 2.958, 8.938], [-3.749, 4.762, 7.0], [-4.999, 8.37, 7.0], [-6.249, 5.916, 7.0], [-7.498, 3.463, 7.0], [-8.748, 1.01, 7.0], [-2.499, 7.215, 7.0], [-2.499, 1.154, 7.0], [-3.749, -1.299, 7.0], [-4.999, -3.752, 7.0], [-6.249, -6.205, 7.0], [0.0, 0.0, 7.0], [-4.999, 2.309, 7.0], [-6.249, -0.144, 7.0], [-7.498, -2.598, 7.0], [-1.25, 3.608, 7.0]]}, "structure_after_dft": {"cell_A": [[-3.749, 10.823, 0.0], [-7.498, -8.658, 0.0], [0.0, 0.0, 24.591]], "symbols": ["B", "N", "B", "N", "B", "N", "B", "N", "B", "N", "B", "N", "B", "N", "B", "N", "B", "N", "B", "N", "B", "N", "B", "N", "B", "N", "B", "N", "B", "N", "B", "N", "B", "N", "B", "N", "B", "N", "B", "N", "B", "N", "Pd", "Pd", "Pd", "Pd", "Pd", "Pd", "Pd", "Pd", "Pd", "Pd", "Pd", "Pd", "Pd", "Pd", "Pd", "Pd", "Pd", "Pd", "Pd", "Pd", "Pd", "Pd", "Pd", "Pd", "Pd", "Pd", "Pd", "Pd", "Pd", "Pd", "Pd", "Pd", "Pd", "Pd", "Pd", "Pd", "Pd", "Pd", "Pd", "Pd", "Pd", "Pd", "Pd", "Pd", "Pd", "Pd", "Pd", "Pd", "Pd", "Pd", "Pd", "Pd", "Pd", "Pd", "Pd", "Pd", "Pd", "Pd", "Pd", "Pd", "Pd", "Pd", "Pd", "Pd", "Pd", "Pd", "Pd", "Pd", "Pd", "Pd", "Pd", "Pd", "Pd", "Pd", "Pd"], "positions_A": [[-15.22, -8.719, 17.478], [-15.212, -7.282, 17.607], [-16.464, -6.56, 17.624], [-16.465, -5.117, 17.626], [-17.711, -4.401, 17.48], [-17.714, -2.956, 17.408], [-18.958, -2.234, 17.278], [-18.969, -0.783, 17.29], [-13.967, -6.558, 17.54], [-13.962, -5.118, 17.638], [-15.215, -4.396, 17.61], [-15.216, -2.953, 17.585], [-16.459, -2.24, 17.41], [-16.463, -0.794, 17.323], [-17.712, -0.064, 17.257], [-17.718, 1.382, 17.33], [-12.716, -4.395, 17.582], [-12.713, -2.954, 17.647], [-13.965, -2.233, 17.578], [-13.966, -0.789, 17.538], [-15.206, -0.079, 17.338], [-15.212, 1.371, 17.266], [-16.467, 2.104, 17.277], [-16.466, 3.545, 17.408], [-11.465, -2.231, 17.604], [-11.464, -0.789, 17.646], [-12.715, -0.069, 17.545], [-12.716, 1.375, 17.502], [-13.954, 2.088, 17.306], [-13.965, 3.539, 17.27], [-15.22, 4.27, 17.334], [-15.215, 5.707, 17.478], [-8.974, -2.224, 17.426], [-8.964, -0.788, 17.565], [-10.216, -0.066, 17.617], [-10.216, 1.376, 17.643], [-11.464, 2.095, 17.519], [-11.466, 3.54, 17.47], [-12.706, 4.256, 17.299], [-12.718, 5.707, 17.282], [-13.973, 6.435, 17.385], [-13.964, 7.871, 17.526], [0.011, -0.01, 14.724], [-1.243, 3.606, 14.778], [-2.486, 1.148, 14.775], [-3.733, -1.313, 14.769], [-4.984, -3.772, 14.746], [-6.236, -6.222, 14.727], [-2.505, 7.222, 14.716], [-3.755, 4.767, 14.718], [-5.003, 2.315, 14.728], [-6.251, -0.137, 14.755], [-7.498, -2.595, 14.775], [-4.992, 8.366, 14.725], [-6.245, 5.92, 14.726], [-7.498, 3.472, 14.724], [-8.751, 1.02, 14.719], [-9.373, 2.814, 12.788], [-6.873, -4.401, 12.788], [-0.625, 1.804, 12.788], [-1.875, -0.649, 12.788], [-3.124, -3.102, 12.788], [-8.123, 5.267, 12.788], [-8.123, -0.794, 12.788], [-1.875, 5.411, 12.788], [-3.124, 2.958, 12.788], [-4.374, 0.505, 12.788], [-5.624, -1.948, 12.788], [-10.623, 0.361, 12.788], [-4.374, 6.566, 12.788], [-5.624, 4.113, 12.788], [-6.873, 1.66, 12.788], [-7.498, 3.463, 10.854], [-4.999, -3.752, 10.854], [-6.249, -6.205, 10.854], [0.0, 0.0, 10.854], [-4.999, 8.37, 10.854], [-6.249, 5.916, 10.854], [-6.249, -0.144, 10.854], [-7.498, -2.598, 10.854], [-1.25, 3.608, 10.854], [-2.499, 1.154, 10.854], [-3.749, -1.299, 10.854], [-8.748, 1.01, 10.854], [-2.499, 7.215, 10.854], [-3.749, 4.762, 10.854], [-4.999, 2.309, 10.854], [-5.624, 4.113, 8.92], [-3.124, -3.102, 8.92], [-8.123, 5.267, 8.92], [-9.373, 2.814, 8.92], [-3.124, 9.019, 8.92], [-4.374, 6.566, 8.92], [-4.374, 0.505, 8.92], [-5.624, -1.948, 8.92], [-6.873, -4.401, 8.92], [-0.625, 1.804, 8.92], [-1.875, -0.649, 8.92], [-6.873, 1.66, 8.92], [-8.123, -0.794, 8.92], [-1.875, 5.411, 8.92], [-3.124, 2.958, 8.92], [-3.749, 4.762, 6.995], [-4.999, 8.37, 6.995], [-6.249, 5.916, 6.995], [-7.498, 3.463, 6.995], [-8.748, 1.01, 6.995], [-2.499, 7.215, 6.995], [-2.499, 1.154, 6.995], [-3.749, -1.299, 6.995], [-4.999, -3.752, 6.995], [-6.249, -6.205, 6.995], [0.0, 0.0, 6.995], [-4.999, 2.309, 6.995], [-6.249, -0.144, 6.995], [-7.498, -2.598, 6.995], [-1.25, 3.608, 6.995]]}}, {"contact_thickness": "6 planes", "contact_strains": [0.0202, -0.0184], "area_A2": 113.61, "weight": 0.5, "values": {"electron_barrier_eV": 2.854, "hole_barrier_eV": 2.767, "work_function_of_slab_underside_eV": 5.18, "vacuum_level_change_on_adding_sheet_eV": -1.139, "rigid_work_of_separation_J_per_m2": 0.621, "spacing_between_outer_planes_A": 2.765}, "largest_force_eV_per_A": 0.01, "structure_from_learned_potential": {"cell_A": [[-3.749, 10.823, 0.0], [-7.498, -8.658, 0.0], [0.0, 0.0, 26.55]], "symbols": ["B", "N", "B", "N", "B", "N", "B", "N", "B", "N", "B", "N", "B", "N", "B", "N", "B", "N", "B", "N", "B", "N", "B", "N", "B", "N", "B", "N", "B", "N", "B", "N", "B", "N", "B", "N", "B", "N", "B", "N", "B", "N", "Pd", "Pd", "Pd", "Pd", "Pd", "Pd", "Pd", "Pd", "Pd", "Pd", "Pd", "Pd", "Pd", "Pd", "Pd", "Pd", "Pd", "Pd", "Pd", "Pd", "Pd", "Pd", "Pd", "Pd", "Pd", "Pd", "Pd", "Pd", "Pd", "Pd", "Pd", "Pd", "Pd", "Pd", "Pd", "Pd", "Pd", "Pd", "Pd", "Pd", "Pd", "Pd", "Pd", "Pd", "Pd", "Pd", "Pd", "Pd", "Pd", "Pd", "Pd", "Pd", "Pd", "Pd", "Pd", "Pd", "Pd", "Pd", "Pd", "Pd", "Pd", "Pd", "Pd", "Pd", "Pd", "Pd", "Pd", "Pd", "Pd", "Pd", "Pd", "Pd", "Pd", "Pd", "Pd", "Pd", "Pd", "Pd", "Pd", "Pd", "Pd", "Pd", "Pd", "Pd", "Pd", "Pd", "Pd", "Pd", "Pd", "Pd"], "positions_A": [[-10.21, -6.72, 19.487], [-10.21, -5.278, 19.444], [-11.45, -4.564, 19.247], [-11.454, -3.115, 19.16], [-12.71, -2.386, 19.109], [-12.714, -0.934, 19.204], [-13.963, -0.216, 19.382], [-13.954, 1.219, 19.518], [-8.96, -4.557, 19.442], [-8.96, -3.113, 19.399], [-10.195, -2.398, 19.191], [-10.204, -0.946, 19.153], [-11.463, -0.211, 19.16], [-11.459, 1.227, 19.33], [-12.71, 1.944, 19.456], [-12.705, 3.383, 19.55], [-7.709, -2.393, 19.415], [-7.711, -0.948, 19.389], [-8.946, -0.23, 19.212], [-8.958, 1.22, 19.198], [-10.215, 1.952, 19.273], [-10.207, 3.386, 19.429], [-11.459, 4.106, 19.506], [-11.456, 5.547, 19.55], [-6.458, -0.229, 19.396], [-6.461, 1.217, 19.361], [-7.699, 1.934, 19.222], [-7.713, 3.386, 19.209], [-8.967, 4.114, 19.333], [-8.956, 5.549, 19.467], [-10.209, 6.27, 19.519], [-10.207, 7.711, 19.542], [-3.961, -0.225, 19.514], [-3.961, 1.216, 19.5], [-5.206, 1.934, 19.34], [-5.209, 3.379, 19.271], [-6.455, 4.1, 19.172], [-6.466, 5.554, 19.189], [-7.717, 6.278, 19.352], [-7.706, 7.714, 19.483], [-8.959, 8.434, 19.519], [-8.959, 9.875, 19.531], [0.008, 0.017, 16.751], [-1.23, 3.607, 16.756], [-2.484, 1.163, 16.75], [-3.74, -1.286, 16.742], [-4.989, -3.742, 16.738], [-6.239, -6.194, 16.738], [-2.483, 7.188, 16.781], [-3.735, 4.722, 16.774], [-4.989, 2.27, 16.758], [-6.238, -0.169, 16.753], [-7.482, -2.608, 16.755], [-4.992, 8.386, 16.782], [-6.241, 5.922, 16.789], [-7.489, 3.462, 16.792], [-8.736, 0.998, 16.788], [-9.373, 2.814, 14.818], [-6.873, -4.401, 14.818], [-0.625, 1.804, 14.818], [-1.875, -0.649, 14.818], [-3.124, -3.102, 14.818], [-8.123, 5.267, 14.818], [-8.123, -0.794, 14.818], [-1.875, 5.411, 14.818], [-3.124, 2.958, 14.818], [-4.374, 0.505, 14.818], [-5.624, -1.948, 14.818], [-10.623, 0.361, 14.818], [-4.374, 6.566, 14.818], [-5.624, 4.113, 14.818], [-6.873, 1.66, 14.818], [-7.498, 3.463, 12.861], [-4.999, -3.752, 12.861], [-6.249, -6.205, 12.861], [0.0, 0.0, 12.861], [-4.999, 8.37, 12.861], [-6.249, 5.916, 12.861], [-6.249, -0.144, 12.861], [-7.498, -2.598, 12.861], [-1.25, 3.608, 12.861], [-2.499, 1.154, 12.861], [-3.749, -1.299, 12.861], [-8.748, 1.01, 12.861], [-2.499, 7.215, 12.861], [-3.749, 4.762, 12.861], [-4.999, 2.309, 12.861], [-5.624, 4.113, 10.897], [-3.124, -3.102, 10.897], [-8.123, 5.267, 10.897], [-9.373, 2.814, 10.897], [-3.124, 9.019, 10.897], [-4.374, 6.566, 10.897], [-4.374, 0.505, 10.897], [-5.624, -1.948, 10.897], [-6.873, -4.401, 10.897], [-0.625, 1.804, 10.897], [-1.875, -0.649, 10.897], [-6.873, 1.66, 10.897], [-8.123, -0.794, 10.897], [-1.875, 5.411, 10.897], [-3.124, 2.958, 10.897], [-3.749, 4.762, 8.938], [-4.999, 8.37, 8.938], [-6.249, 5.916, 8.938], [-7.498, 3.463, 8.938], [-8.748, 1.01, 8.938], [-2.499, 7.215, 8.938], [-2.499, 1.154, 8.938], [-3.749, -1.299, 8.938], [-4.999, -3.752, 8.938], [-6.249, -6.205, 8.938], [0.0, 0.0, 8.938], [-4.999, 2.309, 8.938], [-6.249, -0.144, 8.938], [-7.498, -2.598, 8.938], [-1.25, 3.608, 8.938], [-1.875, 5.411, 7.0], [-3.124, 9.019, 7.0], [-4.374, 6.566, 7.0], [-5.624, 4.113, 7.0], [-6.873, 1.66, 7.0], [-8.123, -0.794, 7.0], [-0.625, 1.804, 7.0], [-1.875, -0.649, 7.0], [-3.124, -3.102, 7.0], [-8.123, 5.267, 7.0], [-9.373, 2.814, 7.0], [-3.124, 2.958, 7.0], [-4.374, 0.505, 7.0], [-5.624, -1.948, 7.0], [-6.873, -4.401, 7.0]]}, "structure_after_dft": {"cell_A": [[-3.749, 10.823, 0.0], [-7.498, -8.658, 0.0], [0.0, 0.0, 26.55]], "symbols": ["B", "N", "B", "N", "B", "N", "B", "N", "B", "N", "B", "N", "B", "N", "B", "N", "B", "N", "B", "N", "B", "N", "B", "N", "B", "N", "B", "N", "B", "N", "B", "N", "B", "N", "B", "N", "B", "N", "B", "N", "B", "N", "Pd", "Pd", "Pd", "Pd", "Pd", "Pd", "Pd", "Pd", "Pd", "Pd", "Pd", "Pd", "Pd", "Pd", "Pd", "Pd", "Pd", "Pd", "Pd", "Pd", "Pd", "Pd", "Pd", "Pd", "Pd", "Pd", "Pd", "Pd", "Pd", "Pd", "Pd", "Pd", "Pd", "Pd", "Pd", "Pd", "Pd", "Pd", "Pd", "Pd", "Pd", "Pd", "Pd", "Pd", "Pd", "Pd", "Pd", "Pd", "Pd", "Pd", "Pd", "Pd", "Pd", "Pd", "Pd", "Pd", "Pd", "Pd", "Pd", "Pd", "Pd", "Pd", "Pd", "Pd", "Pd", "Pd", "Pd", "Pd", "Pd", "Pd", "Pd", "Pd", "Pd", "Pd", "Pd", "Pd", "Pd", "Pd", "Pd", "Pd", "Pd", "Pd", "Pd", "Pd", "Pd", "Pd", "Pd", "Pd", "Pd", "Pd"], "positions_A": [[-10.208, -6.73, 19.58], [-10.208, -5.288, 19.565], [-11.452, -4.573, 19.413], [-11.456, -3.126, 19.349], [-12.705, -2.398, 19.294], [-12.71, -0.953, 19.363], [-13.96, -0.232, 19.482], [-13.955, 1.207, 19.587], [-8.958, -4.567, 19.555], [-8.958, -3.124, 19.524], [-10.2, -2.41, 19.359], [-10.206, -0.962, 19.292], [-11.459, -0.231, 19.309], [-11.458, 1.21, 19.412], [-12.709, 1.93, 19.524], [-12.705, 3.37, 19.605], [-7.708, -2.403, 19.522], [-7.709, -0.959, 19.482], [-8.949, -0.245, 19.312], [-8.958, 1.205, 19.265], [-10.213, 1.935, 19.331], [-10.208, 3.373, 19.455], [-11.458, 4.094, 19.551], [-11.455, 5.535, 19.61], [-6.457, -0.24, 19.49], [-6.459, 1.205, 19.443], [-7.7, 1.923, 19.288], [-7.71, 3.374, 19.271], [-8.964, 4.1, 19.369], [-8.957, 5.537, 19.502], [-10.208, 6.258, 19.571], [-10.206, 7.7, 19.61], [-3.959, -0.236, 19.591], [-3.96, 1.206, 19.593], [-5.206, 1.923, 19.456], [-5.208, 3.369, 19.4], [-6.452, 4.092, 19.283], [-6.461, 5.541, 19.307], [-7.714, 6.264, 19.424], [-7.706, 7.701, 19.551], [-8.958, 8.423, 19.586], [-8.958, 9.865, 19.606], [-0.004, 0.004, 16.678], [-1.247, 3.61, 16.68], [-2.498, 1.161, 16.678], [-3.75, -1.291, 16.673], [-5.002, -3.746, 16.668], [-6.253, -6.2, 16.669], [-2.489, 7.202, 16.712], [-3.737, 4.746, 16.689], [-4.987, 2.293, 16.679], [-6.239, -0.156, 16.676], [-7.493, -2.602, 16.678], [-5.002, 8.374, 16.693], [-6.248, 5.919, 16.719], [-7.493, 3.462, 16.727], [-8.739, 1.003, 16.724], [-9.373, 2.814, 14.738], [-6.873, -4.401, 14.738], [-0.625, 1.804, 14.738], [-1.875, -0.649, 14.738], [-3.124, -3.102, 14.738], [-8.123, 5.267, 14.738], [-8.123, -0.794, 14.738], [-1.875, 5.411, 14.738], [-3.124, 2.958, 14.738], [-4.374, 0.505, 14.738], [-5.624, -1.948, 14.738], [-10.623, 0.361, 14.738], [-4.374, 6.566, 14.738], [-5.624, 4.113, 14.738], [-6.873, 1.66, 14.738], [-7.498, 3.463, 12.801], [-4.999, -3.752, 12.801], [-6.249, -6.205, 12.801], [0.0, 0.0, 12.801], [-4.999, 8.37, 12.801], [-6.249, 5.916, 12.801], [-6.249, -0.144, 12.801], [-7.498, -2.598, 12.801], [-1.25, 3.608, 12.801], [-2.499, 1.154, 12.801], [-3.749, -1.299, 12.801], [-8.748, 1.01, 12.801], [-2.499, 7.215, 12.801], [-3.749, 4.762, 12.801], [-4.999, 2.309, 12.801], [-5.624, 4.113, 10.859], [-3.124, -3.102, 10.859], [-8.123, 5.267, 10.859], [-9.373, 2.814, 10.859], [-3.124, 9.019, 10.859], [-4.374, 6.566, 10.859], [-4.374, 0.505, 10.859], [-5.624, -1.948, 10.859], [-6.873, -4.401, 10.859], [-0.625, 1.804, 10.859], [-1.875, -0.649, 10.859], [-6.873, 1.66, 10.859], [-8.123, -0.794, 10.859], [-1.875, 5.411, 10.859], [-3.124, 2.958, 10.859], [-3.749, 4.762, 8.922], [-4.999, 8.37, 8.922], [-6.249, 5.916, 8.922], [-7.498, 3.463, 8.922], [-8.748, 1.01, 8.922], [-2.499, 7.215, 8.922], [-2.499, 1.154, 8.922], [-3.749, -1.299, 8.922], [-4.999, -3.752, 8.922], [-6.249, -6.205, 8.922], [0.0, 0.0, 8.922], [-4.999, 2.309, 8.922], [-6.249, -0.144, 8.922], [-7.498, -2.598, 8.922], [-1.25, 3.608, 8.922], [-1.875, 5.411, 6.992], [-3.124, 9.019, 6.992], [-4.374, 6.566, 6.992], [-5.624, 4.113, 6.992], [-6.873, 1.66, 6.992], [-8.123, -0.794, 6.992], [-0.625, 1.804, 6.992], [-1.875, -0.649, 6.992], [-3.124, -3.102, 6.992], [-8.123, 5.267, 6.992], [-9.373, 2.814, 6.992], [-3.124, 2.958, 6.992], [-4.374, 0.505, 6.992], [-5.624, -1.948, 6.992], [-6.873, -4.401, 6.992]]}}], "run_times": ["starting structure from the learned potential PET-MAD, 2 runs (117 to 132 atoms): 62 to 94 s each on 16 vCPUs (Intel Xeon).", "r²SCAN+rVV10 relaxation in our DFT code, 2 runs (117 to 132 atoms): 341 to 467 s each on 60 vCPUs (AMD EPYC).", "r²SCAN+rVV10 single point in our DFT code, 2 runs (117 to 132 atoms): 282 to 330 s each on 60 vCPUs (AMD EPYC, Intel Xeon).", "r²SCAN+rVV10 single points on the whole and its two parts in our DFT code, 2 runs (117 to 132 atoms): 164 to 238 s each on 60 vCPUs (AMD EPYC)."]}